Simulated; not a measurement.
{"formula": "V2Rh5Ge", "space_group": "Pbam", "property": "electric field gradients and quadrupole couplings", "method": {"name": "r²SCAN", "program": "dft", "known_error": "In our tests on 74 crystals, none a known magnet or with a U, 83 quadrupole couplings lay typically 10% from the measured ones, but small ones can be far off, and in four salts with nearly degenerate d orbitals Fe's Mössbauer splittings were mostly 1.6 to 3 times too large."}, "notes": ["The gradients are for atoms at rest. Vzz is the tensor's principal value of largest size. A coupling is the size of eQVzz/h, for the isotope's tabulated quadrupole moment Q (Stone, IAEA, INDC(NDS)-0833, 2021). A site's number counts its element's sites in the structure's order.", "The gradients are those of the magnetic state, whose order, uneven filling of the orbitals or slight distortion can give a site a gradient or an asymmetry that the structure's symmetry forbids. Where it makes a site's atoms differ, the largest is given. An NQR line leaves out the hyperfine field of that order, which would split it.", "The remaining notes are on the crystal's structure and ground state.", "r²SCAN can give a metal moments that are too large, or that the real one lacks, and can choose the wrong order."], "caution": "Some of these results are doubtful; see the notes after them.", "values": {"sites": {"V": {"Vzz_1e21_V_per_m2": 0.34, "asymmetry": 0.93, "Vzz_axis": "at 40° to its shortest bond (to Rh)", "isotope": "51V", "quadrupole_coupling_size_MHz": 0.433, "highest_NQR_line_MHz": 0.084}, "Rh1": {"Vzz_1e21_V_per_m2": 3.0, "asymmetry": 0.82}, "Rh2": {"Vzz_1e21_V_per_m2": -2.69, "asymmetry": 0.99}, "Rh3": {"Vzz_1e21_V_per_m2": -2.72, "asymmetry": 0.8}, "Ge": {"Vzz_1e21_V_per_m2": 6.91, "asymmetry": 0.28, "isotope": "73Ge", "quadrupole_coupling_size_MHz": 32.8, "highest_NQR_line_MHz": 5.42}}}, "structure": {"cell": {"a": 5.348, "b": 10.474, "c": 3.891}, "sites": [["V", "4g", 0.1775, 0.1423, 0], ["Rh", "2b", 0, 0, 0.5], ["Rh", "4g", 0.1941, 0.3907, 0], ["Rh", "4h", 0.0651, 0.7439, 0.5], ["Ge", "2d", 0, 0.5, 0.5]], "relaxed_in": "r²SCAN", "starting_structure": "a calculated one from the Alexandria database"}, "ground_state": {"method": "r²SCAN", "program": "dft", "energy_above_hull_meV_per_atom": 0, "magnetic_order": "antiferromagnetic"}, "notes_on_the_results": {"notes": ["At V, a coarser mesh of k-points changes the gradient by 6%.", "By Löwdin's projections, V's d orbitals hold 3.74 electrons, and dxy + dx²−y² − (dxz + dyz)/2 − dz² is −0.02, with z along the axis of Vzz. These counts move charge from anions to cations, so they compare only between sites with like neighbours, and to about 0.03 electron. A positive imbalance makes Vzz more positive, but uneven p orbitals, which aren't counted, often outweigh it.", "At Rh1, Rh2, Rh3 and Ge, a coarser mesh of k-points may change the gradient by up to a quarter, or by 0.04 × 10²¹ V/m² where it is small.", "Where the asymmetry is near 1, Vzz's sign and axis say little."]}, "run_times": {"this_property": ["r²SCAN single point with electric field gradients, 2 runs (32 atoms, spin-polarised): 65 s (120 k-points) and 1.8 min (240 k-points) on 16 vCPUs (AMD EPYC).", "r²SCAN single point (32 atoms, 210 k-points, spin-polarised): 2.7 min on 16 vCPUs (AMD EPYC).", "Together these used 89 vCPU-minutes."]}}